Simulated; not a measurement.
{"formula": "HfC", "space_group": "Fm-3m", "property": "relaxed structure and ground state", "method": {"name": "PBE", "program": "VASP 6.6.1", "in_general": "The crystal is relaxed with density functional theory in VASP, a plane-wave PAW code, using PBE, a GGA functional, with spin. DFT starts from a learned potential's guess (PET-MAD or PET-OMat) where that lies near the starting structure, and from the starting structure too where the guess goes far. A few collinear magnetic orders are tried wherever a moment survives, and the relaxation keeps the starting symmetry unless such an order lowers it. All this is at 0 K, for perfectly ordered crystals, without zero-point energy, spin–orbit coupling, a Hubbard U or long-range dispersion forces. VASP gives the energies, forces and stresses, and our own optimiser moves the atoms and the cell, with the stress corrected for the finite cutoff."}, "structure": {"cell": {"a": 4.655}, "sites": [["Hf", "4a", 0, 0, 0], ["C", "4b", 0.5, 0.5, 0.5]], "relaxed_in": "PBE", "starting_structure": "a calculated one from the Materials Project", "before_relaxation": {"space_group": "Fm-3m", "cell": {"a": 4.634}, "sites": [["Hf", "4a", 0, 0, 0], ["C", "4b", 0.5, 0.5, 0.5]]}}, "values": {"volume_Å3_per_atom": 12.61, "density_g_per_cm3": 12.55, "formation_energy_eV_per_atom": -0.917, "band_gap_eV": 0.0, "magnetic_order": "none"}, "notes_on_the_results": {"notes": ["Relaxed HfC: space group Fm-3m, 2 atoms in the primitive cell, 12.61 Å³ per atom, 12.55 g/cm³", "Neighbours: Hf has 6 C at 2.33 Å and 12 Hf at 3.29 Å [HfC₆ octahedron]. C has 6 Hf at 2.33 Å.", "Formation energy: −0.917 eV per atom, from hcp Hf (space group P6_3/mmc) and graphite (space group P6_3/mmc).", "Magnetism: no moments. No lower state came from starting with parallel spins.", "Band gap (PBE): none, so it is a metal. Its electrons could fill whole bands, but these overlap the next by at least 1.44 eV. The density of states at the Fermi level, averaged over about 0.1 eV, is 0.14 per eV per atom."]}, "run_times": {"this_calculation": ["VASP, PBE single point, 3 runs (2 atoms, light settings): from 5 s (12×12×12 k-mesh) to 14 s (12×12×12 k-mesh, spin-polarised) on 16 vCPUs (Intel Xeon), summing to 29 s.", "The learned potential PET-OMat, finite-difference Hessian to precondition DFT's relaxation, 2 runs (2 atoms): 9 s each on 4 vCPUs (AMD EPYC).", "VASP, PBE relaxation, 2 runs (2 atoms, 2 steps): 11 s (12×12×12 k-mesh) and 12 s (16×16×16 k-mesh) on 16 vCPUs.", "VASP, PBE single point with band energies (2 atoms, 12×12×12 k-mesh, bands at 145 k-points): 10 s on 16 vCPUs (AMD EPYC).", "Together these used 18 vCPU-minutes."]}}